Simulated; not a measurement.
{"formula": "Sr2GaAlSe5", "space_group": "Cmc2_1", "property": "point defect", "of": {"defect": "Se vacancy", "site": ["Se", "4a", 0, 0.2835, 0.0216]}, "method": {"name": "r²SCAN+rVV10 supercell at one k-point, searched from several starting structures in PBEsol, corrected for its size, and set against HSE06's band edges", "program": "VASP 6.6.1, with our DFT code for the band edges and the permittivity, and pydefect 0.10.1 for the correction", "known_error": "Seven anion vacancies' levels were 0.6 eV from measured ones on average; formation energies were 0.5 eV off for Schottky and Frenkel pairs, nearly all in halides, and a like calculation of neutral oxygen vacancies was 0.8 eV off."}, "notes": ["Charges from +2 to 0 were calculated, in a supercell of 54 atoms whose images lie 11.0 Å apart. There, at one mean-value k-point, away from Γ, VASP relaxed nine defect structures with PBEsol, and then, with r²SCAN+rVV10, the best at each charge that the defect held. A relaxation stops, often at its first step in the second functional, once it is predicted to gain under 4 meV more in the first or 8 meV in the second, and that gain is counted. One that runs out of steps may have up to 50 meV left. The size correction (after Kumagai and Oba) uses a static permittivity of 12.5 to 16.3 by axis. Of three sites it is on the one that is lowest at a charge of +2, by 0.15 and 0.17 eV in PBEsol. Its other charges were started only there, and on another site its levels may differ. Of the five sites that Se has, only three were calculated.", "The remaining notes are on the crystal's structure and ground state.", "The gap in r²SCAN+rVV10 is typically 20 to 30% too narrow, by our tests."], "caution": "Some of these results are doubtful; see the notes after them.", "structure": {"cell": {"a": 3.889, "b": 18.713, "c": 12.404}, "sites": [["Sr", "4a", 0, 0.1156, 0], ["Sr", "4a", 0, 0.1231, 0.3794], ["Ga", "4a", 0, 0.4371, 0.2329], ["Al", "4a", 0, 0.2265, 0.6575], ["Se", "4a", 0, 0.0429, 0.6222], ["Se", "4a", 0, 0.2835, 0.0216], ["Se", "4a", 0, 0.3114, 0.2926], ["Se", "4a", 0, 0.3525, 0.687], ["Se", "4a", 0, 0.4956, 0.4007]], "relaxed_in": "r²SCAN+rVV10", "starting_structure": "a calculated one from the Alexandria database"}, "values": {"host_band_gap_eV": 2.27, "stable_charges": null, "transition_levels": [{"charges": "+2/+1", "above_valence_band_eV": null, "below_conduction_band_eV": null}, {"charges": "+1/0", "above_valence_band_eV": null, "below_conduction_band_eV": null}], "formation_energy_with_fermi_level_at_valence_band_top_eV": {"+2": -0.82, "+1": null, "0": 2.68}, "formation_energy_with_fermi_level_in_mid_gap_eV": null, "growth_for_these_energies": {"favours_the_defect": "most", "chemical_potentials_from_elements_at_0_K_eV": {"Se": -1.17}, "in_equilibrium_with": ["the phases into which the crystal would decompose, in its place", "solid SrSe from the Materials Project", "solid SrGa₂Se₄ from OQMD", "solid GaSe from the Materials Project"]}, "opposite_growth": {"chemical_potentials_from_elements_at_0_K_eV": {"Se": 0.0}, "in_equilibrium_with": ["the phases into which the crystal would decompose, in its place", "elemental Se"], "adds_to_formation_energy_eV": 1.17}, "unpaired_electrons": {"+2": 0, "+1": 1, "0": 0}}, "ground_state": {"method": "r²SCAN+rVV10", "program": "our DFT code", "energy_above_hull_meV_per_atom": 67, "magnetic_order": "none"}, "notes_on_the_results": {"notes": ["Aligned by the mean electrostatic potential, HSE06's valence-band top lies 0.32 eV below r²SCAN+rVV10's, and its conduction-band bottom 0.17 eV above r²SCAN+rVV10's, whose gap is 1.77 eV with the supercell's settings. Unless it is said below, a deep level stays put while those edges move, so its depth changes by that edge's shift.", "The charges' crossing (+2/0) lies 1.75 eV above the valence-band top.", "At a charge of +2, its 2 nearest Al (at first 2.58 Å away) move about 0.45 Å outwards. At a charge of 0, its 2 nearest Al (at first 2.58 Å away) move by up to 0.6 Å outwards and 0.4 Å inwards. At a charge of +1 the defect has the localised electron. 27% of its orbital is on one Al, with 49% in all on four Se nearby. The Al's 4 bonds to Se, of 2.33 to 2.55 Å, lengthen by between 0.08 and 0.33 Å. The Al moves 0.42 Å relative to those neighbours.", "These energies put the crystal 67 meV per atom above its competing phases of other formulas, so it is taken as level with them, which narrows the chemical potentials' range or fixes them.", "The following capture's numbers are only for information, and aren't settled, since the energy of one of its two charges isn't. At a charge of +1 the defect can capture a hole from the valence-band top, which frees 1.60 eV. The atoms then move, by 6.8 amu^½ Å in mass-weighted distance, and give 0.98 eV to phonons, so the emission peaks at 0.62 eV. Of that relaxation, 0.17 eV is the correction for the cell's size, mostly for the ions' polarisation beyond it. The motion and its forces are only those within the cell. By the forces that set off that motion, the phonons' mean energy is 22 meV, and so the Huang–Rhys factor is 44. That makes the band 0.35 eV wide at half its height in the cold, and 0.55 eV at 300 K. The two states' parabolas cross 0.10 eV up, which is the classical barrier to capture without light. Any error in HSE06's gap passes into these energies.", "No run was made at a negative charge, since the search stops where PBEsol shows no level of the defect's own for more electrons, so such a state isn't ruled out.", "At a charge of +1 the electron is loosely trapped. In our tests such ones came out up to 1.1 eV deeper than in HSE06, so that charge's energy and levels aren't settled. That charge may be the lowest in mid-gap, so the energy there isn't settled. A separate search, for the crystal's doping limits, found this defect lower, with a formation energy at the valence-band top of 4.00 eV at a charge of −1 and 6.30 eV at −2, though perhaps on another site. So a stable charge or a level may be missing or wrong here.", "These numbers aren't settled, and are only for information. The charges that came out stable are +2, +1 and 0. With the Fermi level at the valence-band top, the formation energy came out at 0.78 eV at a charge of +1. A localised carrier's energy is from an orbital of the distorted cell without it, and moves with its band edge from r²SCAN to HSE06. Counted from the valence-band top, the runs put the level (+2/+1) at 1.60 eV and the level (+1/0) at 1.90 eV. In mid-gap the formation energy came out at 1.44 eV.", "With the Fermi level less than 0.41 eV above the valence-band top its energy is below zero, so it would form until it had pushed the Fermi level back. No growth is in equilibrium with so unstable a crystal. Its own atoms' chemical potentials are on average 0.07 eV higher than those that are used, and one element's may be many times that, which would shift the formation energies, but not the levels."]}, "run_times": {"this_property": ["Our DFT code, r²SCAN single point, 2 runs (18 atoms): 13 s (20 k-points) and 39 s (80 k-points) on 4 vCPUs (AMD EPYC).", "Our DFT code, r²SCAN single point with band energies (18 atoms, 20 k-points, bands at 48 k-points): 17 s on 16 vCPUs (AMD EPYC).", "Our DFT code, r²SCAN single point with band energies, 2 runs (18 atoms): 20 s (20 k-points, bands at 8 k-points) and 31 s (81 k-points, bands at 4 k-points) on 4 vCPUs (AMD EPYC).", "Our DFT code, HSE06 single point with band energies (18 atoms, 20 k-points, bands at 1 k-point): 3.3 min on 16 vCPUs (AMD EPYC).", "Our DFT code, r²SCAN DFPT Γ-point phonons, permittivity and Born charges with their ground state (18 atoms, 40 k-points, further k-points of its own for the field's response): 2.8 min on 16 vCPUs (AMD EPYC).", "pydefect, finite-size charge corrections, 11 runs: 2 to 3 s each on 4 vCPUs, summing to 25 s.", "Its runs, timed or not, include those on the perfect crystal, and any on an element, but not those behind its hull of competing phases."]}}